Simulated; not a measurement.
{"formula": "Ta2O5", "space_group": "Cm", "property": "point defect", "of": {"defect": "O vacancy", "site": ["O", "2a", 0.3158, 0, 0.161]}, "method": {"name": "DD-RSH-CAM supercell at one k-point, with the atoms held where r²SCAN left them after a search in PBEsol, and corrected for its size", "program": "VASP 6.6.1, with our DFT code for the band gap and the permittivities, and pydefect 0.10.1 for the correction", "known_error": "Seven anion vacancies' levels were 0.2 eV from measured ones on average."}, "notes": ["Only the nearest neighbours are listed, so longer bonds may be left out.", "The remaining notes are on the crystal's structure and ground state.", "In a wide-gap oxide of Ti, V, Nb, Ta, Mo or W, the gap in r²SCAN is typically 0 to 15% below the measured edge of absorption, by our tests."], "caution": "Some of these results are doubtful; see the notes after them.", "values": {"host_band_gap_eV": 5.78, "stable_charges": [2, 0], "further_charges_may_be_stable": true, "transition_levels": [{"charges": "+2/0", "above_valence_band_eV": 4.64, "below_conduction_band_eV": 1.13}]}, "structure": {"cell": {"a": 12.646, "b": 6.989, "c": 7.149, "beta": 121.84}, "sites": [["Ta", "2a", 0, 0, 0], ["Ta", "2a", 0.0483, 0, 0.5536], ["Ta", "2a", 0.4796, 0, 0.4523], ["Ta", "2a", 0.5438, 0, 0.0457], ["Ta", "4b", 0.2739, 0.2641, 0.0405], ["O", "2a", 0.0739, 0, 0.3191], ["O", "2a", 0.3158, 0, 0.161], ["O", "2a", 0.5091, 0, 0.7393], ["O", "2a", 0.5946, 0, 0.3662], ["O", "2a", 0.7285, 0, 0.1449], ["O", "2a", 0.8262, 0, 0.9457], ["O", "2a", 0.9562, 0, 0.7042], ["O", "4b", 0.1249, 0.208, 0.0603], ["O", "4b", 0.165, 0.1949, 0.737], ["O", "4b", 0.4238, 0.2005, 0.9943], ["O", "4b", 0.4255, 0.269, 0.3751]], "relaxed_in": "r²SCAN", "starting_structure": "a calculated one from the Materials Project"}, "ground_state": {"method": "r²SCAN", "program": "our DFT code", "energy_above_hull_meV_per_atom": 56, "magnetic_order": "none"}, "notes_on_the_results": {"notes": ["Charges from +2 to 0 were calculated, in a supercell of 84 atoms whose images lie 10.0 Å apart. There, at one mean-value k-point, away from Γ, VASP relaxed nine defect structures with PBEsol, and then, with r²SCAN, the best at each charge that the defect held. A relaxation stops, often at its first step in the second functional, once it is predicted to gain under 4 meV more in the first or 8 meV in the second, and that gain is counted. One that runs out of steps may have up to 50 meV left. The size correction (after Kumagai and Oba) uses a static permittivity of 22 to 33 by axis. Of three sites it is on the one that is lowest at a charge of +2, by 0.49 and 1.65 eV in PBEsol. Its other charges were started only there, and on another site its levels may differ. Of the eleven sites that O has, only three were calculated.", "VASP then ran DD-RSH-CAM on four of the defect's structures and on the perfect cell, with the atoms held. Those are the states that were stable in r²SCAN or might become so, and the hybrid hasn't tested any other charge. The valence-band top is the perfect cell's highest level, moved by r²SCAN's step from its k-point to the true top, and the gap of 5.8 eV is DD-RSH-CAM's by our DFT code. These values leave out spin–orbit coupling, which narrows the ground state's gap by 0.04 eV. DD-RSH-CAM's share of exact exchange falls from 100% at short range to 21% at long range, which is the inverse of the crystal's electronic permittivity, and is half way between at 0.4 Å. Where a band edge is made of d levels whose shell isn't full, DD-RSH-CAM's gap can be far too wide: by 1 to 3 eV in the monoxides from MnO to NiO (Liu et al., 2020, J. Phys.: Condens. Matter 32, 015502). In our tests it is 0.7 eV too wide in TiO₂, whose shell is empty, and in LiCoO₂, whose cobalt has no moment, it is 6.5 eV where HSE06 gives 4.2.", "As the Fermi level rises through the gap, the defect's charge goes from +2 to 0. (+2/0) lies 4.64 eV above the valence-band top and 1.13 eV below the conduction-band bottom. It takes more than one electron at once (negative U), and there the charge +1 lies 0.23 eV higher. No negative state was found to be stable in the gap.", "Counting from the valence-band top, the study from r²SCAN's energies, in HSE06's gap of 4.6 eV, has (+2/0) at 3.82 eV. That puts (+2/0) 0.82 eV below HSE06's conduction-band bottom.", "At a charge of +2, one O atom nearby moves 1.0 Å, to lie between two empty sites, and then has 2 Ta at 1.91 to 1.94 Å, while 4 other O atoms move 0.5 to 0.8 Å. At a charge of 0, its 3 nearest Ta (at first 1.99 to 2.02 Å away) move about 0.05 Å inwards, and its 2 nearest O (at first 2.36 Å away) move about 0.05 Å inwards.", "No run was made at a negative charge, since the search stops where PBEsol shows no level of the defect's own for more electrons, so such a state isn't ruled out.", "The remaining notes are on the crystal's structure and ground state.", "The crystal lies 56 meV per atom above another structure of this formula, one built by analogy with a form of Nb₂O₅, in space group C2/c.", "Another structure of this formula, one from the Materials Project in space group C2/m, lies 42 meV per atom below the crystal."]}, "run_times": {"this_property": ["Our DFT code, r²SCAN DFPT permittivity and Born charges with their ground state (21 atoms, 48 k-points, further k-points of its own for the field's response): 20 s on 16 vCPUs (AMD EPYC).", "Our DFT code, RPA@r²SCAN dielectric matrix at one q-point with its ground state (21 atoms, 4 k-points, 1,120 empty bands, 150 eV screening cutoff): 36 s on 16 vCPUs (AMD EPYC).", "Our DFT code, DD-RSH-CAM single point (21 atoms, 3×3×3 k-mesh): 98 s on 16 vCPUs (AMD EPYC).", "Our DFT code, DD-RSH-CAM's screened stand-in single point with band energies (21 atoms, 3×3×3 k-mesh, bands at 6 k-points): 2.8 min on 16 vCPUs (AMD EPYC).", "Our DFT code, r²SCAN single point (21 atoms, 48 k-points): 16 s on 4 vCPUs (AMD EPYC).", "Our DFT code, HSE06 single point with band energies (21 atoms, 3×3×3 k-mesh, bands at 6 k-points): 1.9 min on 16 vCPUs (AMD EPYC).", "Our DFT code, r²SCAN single point with band energies (21 atoms, 75 k-points, bands at 4 k-points): 26 s on 4 vCPUs (AMD EPYC).", "Our DFT code, r²SCAN DFPT Γ-point phonons, permittivity and Born charges with their ground state (21 atoms, 48 k-points, further k-points of its own for the field's response): 69 s on 16 vCPUs (AMD EPYC).", "pydefect, finite-size charge corrections, 16 runs: 2 to 9 s each on 4 vCPUs, summing to 46 s.", "Its runs, timed or not, include those on the perfect crystal, and the semilocal search for the defect's structures."]}}